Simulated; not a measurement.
{"step": "SiH2N(C(CH3)(NCH(CH3)2))(CH(CH3)2)* → SiHN(C(CH3)(NCH(CH3)2))(CH(CH3)2)* + H*", "face": "δ-Ni₂Si(100)", "about": "Part of a network of reactions for the thermal atomic layer deposition of Ni2Si on itself. The slab was cut from the crystal at rev-vdW-DF2's lattice (a = 5.016, b = 3.715, c = 7.040 Å), and is 6.9 Å thick, with its lowest 44% of atoms held and Ni outermost. In rev-vdW-DF2 it had the lowest surface energy, by only 1 to 3%, of 57 endings of 9 low-index faces that aren't polar, each in its smallest cell, at chemical potentials midway between those of the film's equilibria with its two neighbouring solids. In rev-vdW-DF2's tests of this slab with Cl, CO and an adatom, a finer k-mesh than the energies' moved an energy of adsorption by up to 0.007 eV (0.5%), a wider cell (where the site was the same) by 0.009 eV (0.7%), and more held layers by 0.07 eV (5.0%), where the percentages are of those energies' mean size. The film is taken to be this form of the crystal, though it may grow in another, or be amorphous.", "method": "Plane-wave PAW DFT in our DFT code. rev-vdW-DF2 made the structures and vibrations, from starts that learned potentials proposed, and r²SCAN+rVV10, optB88-vdW and RPBE are single points on those structures. optB88-vdW is close kin to rev-vdW-DF2, so their agreement shows little, and RPBE has no dispersion, so it binds large fragments too weakly. A star marks what is adsorbed. Each fragment is alone in its cell on a clean face, where a film that grows is crowded and rough. Energies are electronic, with no zero-point energy unless they say so. The slab is Ni72Si36, with its lowest 48 atoms held, in a cell of 1.57 nm² by 25 Å, with a dipole correction. Its k-mesh is 2×2 shifted for structures and 2×2 shifted for energies, which are extrapolated from a Gaussian smearing of 0.2 eV. Each energy had a search for lower electronic states. rev-vdW-DF2's also tested for a magnet, and the other methods have spin only where it found one. Wavenumbers are with the slab held still, so by the reduced mass the stretch of a bond to one of its atoms is too low, by up to about half where that atom is much the lighter. Reactants and products are each at their lowest found, and apart, from runs that aren't among those timed here. Atoms count as bonded within 1.22 times the sum of their covalent radii plus 0.1 Å, and hollows of different stacking aren't told apart.", "search": "The learned potential PET-MAD began 18 scans and 40 guesses with the bonds half made, and refined the lowest, which it also tried at 24 other places. Another learned potential climbed from 32 copies of the lowest tops. DFT tried 3 of the lowest paths, and a lower one may exist. Moves between sites and conformers are taken to be faster than the step. One calculator jumped between all these structures, which is the likely cause of any warning on its trajectory's energy.", "known_errors": ["Against 15 barriers of small molecules on Ru, Rh, Ir and NiAl, derived from measurements (three are those of functionals that match molecular beams, one of them RPBE), the mean absolute error was 0.41 eV (46% of the mean size) in rev-vdW-DF2, 0.50 (55%) in r²SCAN+rVV10, 0.35 (39%) in optB88-vdW and 0.16 (18%) in RPBE. On average rev-vdW-DF2 put the 7 from the gas 0.56 eV (77%) too low, the 5 splittings on the surface 0.29 eV (31%) too low and the 3 recombinations 0.28 eV (22%) too high. In rev-vdW-DF2, 29 differences between them of over 0.2 eV (0.87 on average) were 58% off, and 86% had the right sign. So rev-vdW-DF2 missed our pass mark (0.2 eV and 25%, with differences under 50% off and 85% right in sign). RPBE met it. Trends between faces are barely tested. No measured case had a halogen, a precursor or a large ligand, or was on Mo or a silicide.", "A random 162 steps were searched again on PET-MAD alone, about three times as hard and from another seed. In rev-vdW-DF2 its top was over 0.1 eV lower (about 14% of a typical barrier) in 24, and that much higher in 11. Only 10 of the lower ones were converged saddles that lead to the products, and those were at most 0.5 eV lower.", "As a test of the program alone, VASP made r²SCAN+rVV10 single points on the same structures for 1099 steps of smaller fragments without spin. Its barriers differed from our DFT code's by a mean 0.004 eV (0.6% of their mean size), and by at most 0.03."], "outcome": "The top is a saddle that was converged on DFT's forces, with a negative curvature along its mode. DFT relaxations from its two sides gave the structures before and after it. Those could stop at 0.05 eV/Å, so either may be a shelf and no true minimum.", "top_above_the_reactants_eV": {"rev-vdW-DF2": 0.31, "r²SCAN+rVV10": 0.32, "optB88-vdW": 0.36, "RPBE": 0.15, "range": "0.21 eV, 74% of their mean size (0.05 eV without RPBE)"}, "reaction_energy_eV": {"rev-vdW-DF2": 0.05, "r²SCAN+rVV10": -0.04, "optB88-vdW": 0.17, "RPBE": 0.01, "range": "0.21 eV, of values near zero (0.21 eV without RPBE)", "signs": "differ"}, "rates": {"about": "By transition-state theory, at kT/h over the highest in free energy of the top and the two sides, with no tunnelling, diffusion or count of equivalent paths. Where two fragments meet, a constant is per site, and is to be multiplied by both coverages. The adsorbate's atoms vibrate harmonically on a rigid slab, with imaginary modes and those under 50 cm⁻¹ raised to that, which understates the entropy of what is loosely bound.", "°C": [200, 300, 400], "forward": {"rev-vdW-DF2_zero_point_change_to_the_top_eV": -0.07, "rev-vdW-DF2_prefactor_over_the_top_at_300_°C_per_s": "9.3e+12", "log10_rate_constant_per_s": {"rev-vdW-DF2": [10.4, 10.9, 11.2], "r²SCAN+rVV10": [10.2, 10.8, 11.1], "optB88-vdW": [9.8, 10.4, 10.8], "RPBE": [12.0, 12.2, 12.4], "range": [2.2, 1.8, 1.6], "range_without_RPBE": [0.6, 0.5, 0.4]}}, "backward": {"rev-vdW-DF2_zero_point_change_to_the_top_eV": -0.02, "rev-vdW-DF2_prefactor_over_the_top_at_300_°C_per_s": "1.4e+13", "log10_rate_constant_per_s": {"rev-vdW-DF2": [10.5, 11.0, 11.4], "r²SCAN+rVV10": [9.4, 10.1, 10.6], "optB88-vdW": [11.2, 11.6, 11.9], "RPBE": [11.8, 12.1, 12.2], "range": [2.4, 2.0, 1.6], "range_without_RPBE": [1.8, 1.5, 1.3]}}}, "in_rev-vdW-DF2": {"apart": {"SiH2N(C(CH3)(NCH(CH3)2))(CH(CH3)2)*": "N to 1 Ni; H to 1 Ni (×2); Si to 3 Ni and 1 Si", "SiHN(C(CH3)(NCH(CH3)2))(CH(CH3)2)*": "N to 1 Ni; H to 1 Ni (×2); Si to 3 Ni and 2 Si", "H*": "H to 2 Ni"}, "along_the_path": {"before": {"eV_against_the_top_on_the_structures_mesh": -0.01, "parting_Si18–H20_Å": 1.67, "bonded": "N to 1 Ni; Si to 3 Ni and 1 Si; H to 1 Ni (×2)"}, "top": {"eV_against_the_top_on_the_structures_mesh": 0.0, "parting_Si18–H20_Å": 1.82, "bonded": "N to 1 Ni; Si to 3 Ni and 1 Si; H to 1 Ni (×2)"}, "after": {"eV_against_the_top_on_the_structures_mesh": -0.16, "parting_Si18–H20_Å": 2.86, "bonded": "N to 1 Ni; Si to 3 Ni and 2 Si; H to 1 Ni; H to 2 Ni"}}, "at_the_top": {"bonds_to_the_slab_Å": {"N6–Ni(s)": [1.99], "Si18–Ni(s)": [2.17, 2.19, 2.33], "Si18–Si(s)": [2.83], "H19–Ni(s)": [1.6], "H20–Ni(s)": [1.65]}, "own_bonds_Å": {"C1–C5": 1.51, "C5–N6": 1.32, "N6–C7": 1.49, "C7–C9": 1.53, "C7–C13": 1.53, "C5–N17": 1.37, "N17–Si18": 1.77, "Si18–H19": 1.69, "Si18–H20": 1.82, "N17–C21": 1.49, "C21–C23": 1.53, "C21–C27": 1.53}, "bader_charge_e": 0.26, "bader_charges_e": {"C1": 0.03, "C5": 1.0, "N6": -1.09, "C7": 0.33, "C9": 0.01, "C13": 0.03, "N17": -1.43, "Si18": 1.7, "C21": 0.32, "C23": 0.03, "C27": 0.02}, "work_function_eV": {"clean": 4.96, "with_it": 3.83}, "d_band_centre_of_the_bonded_atoms_when_clean_eV": -1.53, "largest_move_of_a_slab_atom_Å": 0.65, "wavenumbers_cm-1": "185i 42 43 69 74 90 101 129 154 158 187 199 200 224 231 243 260 276 293 319 368 386 398 417 442 465 476 513 571 591 719 763 785 846 875 896 907 929 929 932 993 1011 1026 1048 1108 1118 1122 1124 1153 1175 1250 1270 1307 1311 1323 1345 1352 1358 1368 1375 1412 1424 1430 1432 1434 1440 1445 1447 1454 1460 1465 1512 1556 2676 2894 2942 2943 2944 2950 2977 3004 3006 3007 3015 3015 3019 3027 3030 3067 3107", "structure_Å": "C1 0.00 0.00 4.14; H2 0.96 -0.04 4.67; H3 -0.32 -1.03 3.95; H4 -0.73 0.47 4.80; C5 0.13 0.75 2.84; N6 1.19 0.67 2.06; C7 2.42 -0.06 2.47; H8 3.03 -0.05 1.53; C9 2.24 -1.54 2.81; H10 1.52 -2.01 2.13; H11 1.93 -1.72 3.85; H12 3.21 -2.05 2.67; C13 3.24 0.75 3.48; H14 3.41 1.77 3.10; H15 4.22 0.27 3.61; H16 2.76 0.82 4.47; N17 -0.90 1.56 2.45; Si18 -0.63 2.55 1.00; H19 -1.38 3.98 1.50; H20 1.09 3.14 1.00; C21 -2.27 1.61 3.05; H22 -2.84 2.18 2.29; C23 -2.35 2.46 4.32; H24 -1.88 3.44 4.16; H25 -3.41 2.62 4.58; H26 -1.87 1.98 5.19; C27 -2.96 0.25 3.14; H28 -2.80 -0.33 2.22; H29 -4.04 0.41 3.24; H30 -2.63 -0.35 4.00; Ni(s) 1.25 1.64 0.33; Ni(s) -0.92 2.00 -1.25; Si(s) 0.22 4.06 -1.23; Ni(s) -2.02 3.90 0.03"}}, "notes": ["Whatever has over nine atoms other than H is in a wider cell than the rest. Each energy is taken against its own cell's clean slab."], "run_times": ["a search for a fragment's poses with the learned potential PET-MAD (138 atoms): 1,202 s on 16 vCPUs (Intel Xeon).", "a search for a step's saddles with the learned potential PET-MAD (138 atoms): 1,455 s on 16 vCPUs (AMD EPYC).", "rev-vdW-DF2 search for a saddle and its ends in our DFT code, with the learned potential PET-MAD choosing the steps, 2 runs (138 atoms): 571 to 807 s each on 16 vCPUs (AMD EPYC).", "rev-vdW-DF2 relaxation of a slab in our DFT code (108 atoms): 70 s on 16 vCPUs (AMD EPYC).", "rev-vdW-DF2 single point on a slab in our DFT code, with a search for lower electronic states, 3 runs (108 to 138 atoms): 65 to 1,377 s each on 16 vCPUs (AMD EPYC, Intel Xeon).", "r²SCAN+rVV10 single point on a slab in our DFT code, with a search for lower electronic states, 2 runs (108 to 138 atoms): 259 to 272 s each on 16 vCPUs (AMD EPYC).", "optB88-vdW single point on a slab in our DFT code, with a search for lower electronic states, 2 runs (108 to 138 atoms): 61 to 76 s each on 16 vCPUs (AMD EPYC).", "RPBE single point on a slab in our DFT code, with a search for lower electronic states, 2 runs (108 to 138 atoms): 57 to 70 s each on 16 vCPUs (AMD EPYC).", "searches for saddles and their ends with a learned potential, and not DFT (138 atoms): 14 s on one shared H100.", "rev-vdW-DF2 force constants of an adsorbate by finite differences in our DFT code, 5 runs (138 atoms): 1,131 to 3,273 s each on 16 vCPUs (AMD EPYC, Intel Xeon)."]}